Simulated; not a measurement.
{"title": "Pt dissolved in IrO₂", "series": ["Guests in IrO₂, between the sites", "Guests in IrO₂, on the Ir site", "Guests in IrO₂, on the O site", "Pt in conducting borides, oxides and phosphides, between the sites", "Pt in conducting borides, oxides and phosphides, on a metal's site", "Pt in conducting borides, oxides and phosphides, on a non-metal's site"], "method": "Plane-wave PAW DFT in our DFT code, in a neutral periodic cell of the ideal crystal, of fixed size, at 0 K, with no zero-point energy or spin–orbit coupling. The learned potential PET-MAD-S 1.6 proposed starting structures, and gives none of the values. r²SCAN relaxed them with quicker settings: a 2×2×2 k-mesh, a smearing of 0.2 eV, coarser grids, larger cores for a host's late metals, and plane waves that fade out around 390 eV. r²SCAN's energies are single points at those structures, on a 5×5×5 mesh (interpolated from a coarser one) with that cutoff at 570 eV and a search for lower electronic and magnetic states, and are extrapolated from a smearing of 0.1 eV to none. PBEsol, RPBE and optB86b-vdW gave single points on the coarse mesh, with spin only where r²SCAN has moments and with those structures stretched to each one's own lattice, and take r²SCAN's correction for the mesh.", "definitions": "A solution energy is that of putting one guest atom in the crystal, and is positive where that costs energy. The guest comes from face-centred cubic Pt. A removed host atom goes to a reservoir at either of two limits. Each is where the host meets that pure element (face-centred cubic Ir; O₂ gas) or, if that comes first, where the other element's vacancies cost nothing. Each method has its own limits, which are named as in r²SCAN. These are outer bounds, which ignore antisites, the host's other compounds and any that the guest would form. A relaxation volume is by how much the defect would swell the crystal at a fixed shape (which the bulk modulus also assumes), from the cell's pressure. The strain energy is roughly what that swelling would take off the solution energy, and hasn't been taken off. A route's highest saddle includes the making of any vacancy, and so is its activation energy in equilibrium, along its easiest direction. Routes and sites that aren't listed aren't compared, and may be lower.", "known_errors": "These solution energies haven't been checked against measurements. Interstitials' barriers in compounds haven't been checked against measurements. In compounds, activation energies were on average 51% off the measured ones, and 9 of 10 were too high. That misses our mark for the values. In tests, a final mesh 1.6 times as dense moved 9 solution energies by 0.03 eV on average (0.9% of their size, and 0.06 eV at most). Cells of twice the size moved 15 solution energies by 0.05 eV on average (1.4% of their size, and 0.19 eV at most). VASP in our DFT code's place moved 9 solution energies by 0.01 eV on average (0.3% of their size, and 0.03 eV at most).", "doubts": ["Some of these results are doubtful; see the notes after them."], "host": {"name": "IrO₂", "structure": "rutile", "space_group": "P4_2/mnm (136)", "r²SCAN lattice constants, Å": [4.488, 4.488, 3.161], "r²SCAN bulk modulus, GPa": 305, "supercell": "144 sites, at least 12.69 Å from their images", "formation energy, eV per atom": {"r²SCAN": -0.95, "PBEsol": -0.88, "RPBE": -0.61, "optB86b-vdW": -0.95}, "r²SCAN mean Bader charges, e": {"Ir": 1.86, "O": -0.93}, "r²SCAN chemical potentials, in eV from the pure elements'": {"Ir-rich": {"Ir": 0.0, "O": -1.43}, "O-rich": {"Ir": -2.86, "O": 0.0}}}, "sites": {"on the Ir site": {"solution energy, eV": {"against pure Ir": {"r²SCAN": 1.11, "PBEsol": 1.07, "RPBE": 1.07, "optB86b-vdW": 1.11}, "Ir-rich": {"r²SCAN": 1.11, "PBEsol": 1.07, "RPBE": 1.07, "optB86b-vdW": 1.11}, "O-rich": {"r²SCAN": -1.74, "PBEsol": -1.59, "RPBE": -0.76, "optB86b-vdW": -1.72}}, "agreement": "r²SCAN, PBEsol, RPBE and optB86b-vdW put its value against pure Ir from 1.07 to 1.11 eV, a spread of 4% of r²SCAN's value.", "in r²SCAN": {"guest's nearest atoms' distances, Å": {"O": [1.98, 1.98, 2.01, 2.01, 2.01, 2.01]}, "guest's Bader charge, e": 1.73, "guest's Bader volume, Å³": 12.3, "guest's moment, μB": 0.0, "relaxation volume, Å³": 0.8, "those distances in the perfect crystal, Å": {"O": [1.96, 1.96, 1.99, 1.99, 1.99, 1.99]}, "guest's distance from the site, Å": 0.0, "largest move of a host atom, Å": 0.02, "strain energy of the fixed cell, eV": 0.0, "atoms around the guest (x y z from it, Å)": "O 1.40 1.40 0.00; O -1.40 -1.40 0.00; O -0.87 0.86 1.59; O 0.87 -0.87 -1.59; O -0.87 0.87 -1.59; O 0.86 -0.87 1.59; Ir 0.00 0.00 -3.17; Ir 0.00 0.00 3.17; O 3.11 -1.39 0.00; O 1.39 -3.11 0.00; O -3.11 1.39 0.00; O -1.39 3.11 0.00"}}, "on the O site": {"solution energy, eV": {"against pure O": {"r²SCAN": 6.81, "PBEsol": 6.87, "RPBE": 5.96, "optB86b-vdW": 6.74}, "Ir-rich": {"r²SCAN": 5.38, "PBEsol": 5.54, "RPBE": 5.05, "optB86b-vdW": 5.33}, "O-rich": {"r²SCAN": 6.81, "PBEsol": 6.87, "RPBE": 5.96, "optB86b-vdW": 6.74}}, "agreement": "r²SCAN, PBEsol, RPBE and optB86b-vdW put its value against pure O from 5.96 to 6.87 eV, a spread of 13% of r²SCAN's value.", "in r²SCAN": {"guest's nearest atoms' distances, Å": {"Ir": [2.27, 2.37, 2.37, 2.77], "O": [2.35, 2.52, 2.52, 2.55, 2.56, 2.79]}, "guest's Bader charge, e": 0.2, "guest's Bader volume, Å³": 16.1, "guest's moment, μB": 0.0, "relaxation volume, Å³": 12.8, "those distances in the perfect crystal, Å": {"Ir": [1.96, 1.99, 1.99], "O": [2.43]}, "guest's distance from the site, Å": 0.9, "largest move of a host atom, Å": 0.3, "strain energy of the fixed cell, eV": 0.1, "atoms around the guest (x y z from it, Å)": "Ir -0.74 -2.15 0.00; O -2.00 1.23 0.00; Ir 1.68 0.41 -1.63; Ir 1.68 0.41 1.63; O -1.58 -1.14 -1.59; O -1.58 -1.14 1.59; O 0.37 1.93 -1.64; O 0.36 1.93 1.64; Ir -0.59 2.70 0.00; O 2.52 1.20 0.00; O 0.20 -2.83 -1.58; O 0.20 -2.83 1.59; O 0.76 -0.47 -3.17; O 0.76 -0.47 3.18; Ir -2.89 0.36 -1.59; Ir -2.89 0.36 1.59"}}, "added, as an interstitial": {"solution energy, eV": {"r²SCAN": 6.34, "PBEsol": 6.35, "RPBE": 6.21, "optB86b-vdW": 6.18}, "agreement": "r²SCAN, PBEsol, RPBE and optB86b-vdW put it from 6.18 to 6.35 eV, a spread of 3% of r²SCAN's value.", "in r²SCAN": {"form": "The guest lies off the sites, 1.63 Å from the nearest.", "guest's nearest atoms' distances, Å": {"O": [1.95, 1.95], "Ir": [2.45, 2.45]}, "guest's Bader charge, e": 0.69, "guest's Bader volume, Å³": 14.0, "guest's moment, μB": 0.0, "relaxation volume, Å³": 13.1, "atoms around the guest (x y z from it, Å)": "O -1.60 -1.13 0.00; O 1.60 1.13 0.00; Ir -0.07 2.45 0.00; Ir 0.07 -2.45 0.00; O 1.05 -1.64 1.63; O -1.05 1.64 1.63; O 1.05 -1.64 -1.63; O -1.05 1.64 -1.63; Ir 2.28 0.01 1.60; Ir -2.28 -0.01 1.60; Ir 2.28 0.01 -1.61; Ir -2.28 -0.01 -1.61; O 3.14 -0.83 0.00; O -3.14 0.83 0.00", "strain energy of the fixed cell, eV": 0.11}}}, "compared": {"Ir-rich": {"lowest of these sites": {"r²SCAN": "Ir site", "PBEsol": "Ir site", "RPBE": "Ir site", "optB86b-vdW": "Ir site"}, "each route's highest saddle over the guest on its lowest site, eV": {"as an interstitial": {"r²SCAN": 5.6, "PBEsol": 5.67, "RPBE": 5.5, "optB86b-vdW": 5.44}, "by Ir vacancies": {"r²SCAN": 8.7, "PBEsol": 7.59, "RPBE": 6.2, "optB86b-vdW": 7.53}}, "lowest of these routes": {"r²SCAN": "as an interstitial", "PBEsol": "as an interstitial", "RPBE": "as an interstitial", "optB86b-vdW": "as an interstitial"}}, "O-rich": {"lowest of these sites": {"r²SCAN": "Ir site", "PBEsol": "Ir site", "RPBE": "Ir site", "optB86b-vdW": "Ir site"}, "each route's highest saddle over the guest on its lowest site, eV": {"as an interstitial": {"r²SCAN": 8.45, "PBEsol": 8.33, "RPBE": 7.33, "optB86b-vdW": 8.28}, "by Ir vacancies": {"r²SCAN": 5.84, "PBEsol": 4.93, "RPBE": 4.37, "optB86b-vdW": 4.69}}, "lowest of these routes": {"r²SCAN": "by Ir vacancies", "PBEsol": "by Ir vacancies", "RPBE": "by Ir vacancies", "optB86b-vdW": "by Ir vacancies"}}}, "notes_on_the_results": {"doubts": ["The route as an interstitial has doubts, which its own record lists.", "The route by Ir vacancies has doubts, which its own record lists."]}, "run_times": ["r²SCAN relaxation of the perfect supercell, in our DFT code (144 atoms): 59 s on 16 vCPUs (AMD EPYC).", "r²SCAN single points at the full cutoff, on the fine mesh with a search for lower electronic states, and on the coarse mesh, in our DFT code (144 atoms): 539 s on 32 vCPUs (AMD EPYC).", "single points in PBEsol, RPBE, optB86b-vdW, in our DFT code (144 atoms): 159 s on 8 vCPUs (AMD EPYC).", "relaxations of a reference crystal or molecule in each functional, in our DFT code, 8 runs (1 to 6 atoms): 8 to 46 s each on 8 vCPUs (AMD EPYC).", "a search for single sites' forms with the learned potential PET-MAD-S 1.6, which only proposes structures, 2 runs (144 atoms): 269 to 340 s each on 4 vCPUs (AMD EPYC).", "r²SCAN relaxations of one site, in our DFT code, 2 runs (144 atoms): 99 to 104 s each on 8 vCPUs (AMD EPYC).", "r²SCAN single points at the full cutoff, on the fine mesh with a search for lower electronic states, and on the coarse mesh, in our DFT code, 5 runs (144 to 145 atoms): 70 to 99 s each on one H100.", "single points in PBEsol, RPBE, optB86b-vdW, in our DFT code, 3 runs (144 to 145 atoms): 15 to 61 s each on one H100.", "a search for forms and paths with the learned potential PET-MAD-S 1.6, which only proposes structures (145 atoms): 1,296 s on 8 vCPUs (Intel Xeon).", "a stretch of the search for the lowest path, which is many r²SCAN relaxations and elastic bands, in our DFT code (145 atoms): 149 s on one H100."]}